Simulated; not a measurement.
{"formula": "Na2TlBiCl6", "space_group": "R3", "property": "spin–orbit splittings at the band edges", "method": {"name": "r²SCAN with spin–orbit coupling", "program": "dft", "known_error": "In our tests on 11 semiconductors with no atom heavier than tellurium, r²SCAN's split-off energies were typically 5% under the measured ones (in Carrier and Wei, arXiv:cond-mat/0403409), while its gaps are usually too narrow, and its spin splittings have had only one test against measurement (Sakano et al., arXiv:1205.3005)."}, "notes": ["The bands, and so the gap, were made self-consistent with spin–orbit coupling, with no atom moved.", "Coordinates of k are in the reciprocal axes of the conventional cell.", "The remaining notes are on the crystal's structure and ground state.", "Without spin–orbit coupling, the gap in r²SCAN+rVV10 of a compound of Pb, Bi or Po can be far wider than the real one, as it is in PbTe and Bi₂Te₃.", "With spin–orbit coupling a gap in r²SCAN+rVV10 is usually too narrow, so it needn't be nearer the real one than the gap without."], "values": {"r²SCAN_gap_without_the_coupling_eV": 4.07, "r²SCAN_gap_with_the_coupling_eV": 2.87, "valence_top_at": "Γ", "conduction_bottom_at": "near k = (0.15, −0.06, 0.04)", "valence_spin_splitting_meV": 0, "valence_spin_splitting_coefficient_α_eV_Å": 0.09, "conduction_spin_splitting_meV": 110, "conduction_spin_splitting_coefficient_α_eV_Å": 0.45}, "structure": {"cell": {"a": 7.154, "c": 19.075}, "sites": [["Na", "3a", 0, 0, 0], ["Na", "3a", 0, 0, 0.4821], ["Tl", "3a", 0, 0, 0.2034], ["Bi", "3a", 0, 0, 0.6797], ["Cl", "9b", 0.0109, 0.3449, 0.749], ["Cl", "9b", 0.0202, 0.5981, 0.254]], "relaxed_in": "r²SCAN+rVV10", "starting_structure": "a calculated one from the Alexandria database"}, "ground_state": {"method": "r²SCAN+rVV10", "program": "dft", "energy_above_hull_meV_per_atom": 28, "magnetic_order": "none"}, "notes_on_the_results": {"notes": ["Without the coupling, neither edge is a threefold level that lies clear of the other bands, so no split-off energy is given.", "Spins at the valence edge: the band's two branches lie within 1 meV of each other. Near Γ they part by 2αk, with a linear coefficient α of 0.09 eV Å across [0 0 1] and next to nothing along it. The spins circle round the point at right angles to k, in Rashba's pattern. Their component along any one axis makes up at most 50% of their squared length, with each direction of k weighted by its splitting squared. Rashba's pattern makes up 100% of the spins' squared length, with the same weights.", "Spins at the conduction edge: the band's two branches lie 106 meV apart. The edge lies 0.137 Å⁻¹ from Γ, where time reversal makes them meet, and 33 meV lower than the band there. Near Γ they part by 2αk, with a linear coefficient α of 0.45 eV Å across [0 0 1] and 0.20 along it. The spins point towards the point or away from it, in a radial pattern. Their component along any one axis makes up at most 43% of their squared length, with each direction of k weighted by its splitting squared. Rashba's pattern makes up 9% of the spins' squared length, with the same weights."]}, "run_times": {"this_property": ["r²SCAN single point, 2 runs (10 atoms): 10 s (50 k-points) and 22 s (162 k-points) on 4 vCPUs (Intel Xeon).", "r²SCAN single point with band energies, 4 runs (10 atoms, 50 k-points): from 16 s (bands at 15 k-points) to 31 s (bands at 41 k-points) on 4 vCPUs (Intel Xeon), summing to 87 s.", "r²SCAN+SOC single point with band energies (10 atoms, 50 k-points, with a search for the band edges over many further k-points): 34 s on 16 vCPUs (Intel Xeon).", "Together these used 17 vCPU-minutes."]}}